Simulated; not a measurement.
{"material": "amorphous Tm₂O₃ on Ge", "family": "amorphous insulators on silicon, germanium and other cubic channels", "design": {"channel": "Ge", "host": "Tm", "guest": null, "share": 0.4, "nitrogen": 0}, "what": "one periodic stack of amorphous Tm₂O₃ and Ge(001), with two interfaces", "formula": "Tm48Ge88O88", "method": "A stack is periodic, with two abrupt interfaces on Ge(001), and has no native oxide, interlayer, hydrogen or fixed charge. The insulator has just enough extra anions to take the electrons of the faces' cut bonds. The insulator was melted and quenched between the faces by the learned potential PET-MAD, with every mass set to 25 u, under restraints that keep the channel whole, its back bonds free of anions, the anions apart and the film unpolarised. Then r²SCAN relaxed it for up to about eight steps at one k-point, with the channel's inner planes held, and lined up the two sides by the potentials at their atoms. The insulator's edges are medians over 6 cells of the glass alone, which PET-MAD quenched and r²SCAN relaxed. They are from PBE0 with 1/ε∞ of exact exchange, in one snapshot of PET-MAD's zero-point and 300 K vibrations. The channel's edges are HSE06's at r²SCAN's lattice, with the valence edge raised as spin–orbit coupling raises r²SCAN's. The code is our DFT code, but for the channel's lattice and spin–orbit shift and the glass's ε∞, which are VASP's.", "check_against_measurements": {"summary": "This method failed its check, against internal photoemission from one group on 12 channels and photoemission from seven groups on silicon. Between channels, a change in the insulator's conduction edge over the channel's valence edge was 0.68 eV off (root mean square), where 0.5 was allowed and predicting no change gives 0.70. A change of insulator was 0.69 eV off for electrons, against 0.64, and 0.87 for holes, against 0.92. Without silica, both were about twice as far off as predicting no change. Against internal photoemission, the conduction edges of insulators other than silica lay 0.5 eV too low on silicon, on average, and 0.5 eV too high on germanium. Barriers for holes were 0.7 eV too high on average, and Al₂O₃'s and HfO₂'s on silicon 0.9 to 2.3 eV too high. Nine of the alloy channels weren't compared, SiGe among them. The channel's gap, which the barrier for electrons subtracts, is unchecked, as are the density, the permittivity and the bonds.", "properties": {}}, "known_limit": "Where our DFT code holds a lanthanide's 4f shell in the core, it uses pslibrary's PAW files with an added f projector. That projector was set by agreement with VASP, so a repeat in VASP isn't wholly independent.", "caveats": ["The potential feels no long-range field, and it sets where the ions near the interface end up, and so the interface's dipole. Melting eight pairs again in r²SCAN moved their mean barriers by up to 0.7 eV, and the standard errors leave that out.", "A stack has a gap if r²SCAN gives it over 0.3 eV at its one k-point. The others are averaged in, and the mean is unsound if they are the majority.", "The learned potential treated Tm as Lu. DFT has Tm with its 4f shell in the core, so the edges leave out any 4f levels.", "By our own rule, a cell is partly crystallised if its cations' strongest Bragg peak is over half a perfect crystal's. Glassy ones have 0.15 to 0.4 of it, and some lie between.", "The hybrid's gaps of these glasses can miss those of real films by about 2 eV either way. Silica's is 9.9 eV against a measured 8.9 (Afanas'ev and Stesmans, 2000)."], "this_stack": {"electron_barrier_ev": 3.232, "hole_barrier_ev": 1.809, "r2scan_gap_at_one_k_point_ev": 0.643}, "mean_of_all_stacks": {"electron_barrier_ev": 2.851, "hole_barrier_ev": 2.188, "percent_with_a_gap": 70.0}, "partly_crystallised": false, "strongest_bragg_peak_of_the_cations": 0.477, "mean_atom_of_the_channel_faces": {"bonds_to_insulator_anions": 2.0, "bonds_to_insulator_cations": 0.0, "bonds_along_the_face": 0.0, "share_with_under_four_bonds": 0.062}, "largest_force_left_ev_angstrom": 0.559, "quench_ps": 14.4, "structure_from_learned_potential": {"lattice_angstrom": [[11.361, 0.0, 0.0], [0.0, 11.361, 0.0], [0.0, 0.0, 30.734]], "sites_fractional": [["Ge", 0.9633, 0.9846, 0.4653], ["Ge", 0.2582, 0.279, 0.4634], ["Ge", 0.9999, 0.5411, 0.4703], ["Ge", 0.2311, 0.7426, 0.4602], ["Ge", 0.5178, 0.0384, 0.4651], ["Ge", 0.7352, 0.2313, 0.4621], ["Ge", 0.4664, 0.4959, 0.457], ["Ge", 0.7593, 0.7782, 0.4596], ["Ge", 0.1049, 0.3831, 0.421], ["Ge", 0.374, 0.1402, 0.4182], ["Ge", 0.1156, 0.8866, 0.4193], ["Ge", 0.364, 0.6346, 0.4101], ["Ge", 0.6237, 0.3802, 0.4195], ["Ge", 0.866, 0.1206, 0.4142], ["Ge", 0.618, 0.8903, 0.4164], ["Ge", 0.8731, 0.6367, 0.4163], ["Ge", 0.9976, 0.2495, 0.3716], ["Ge", 0.2515, 0.0047, 0.373], ["Ge", 0.0025, 0.755, 0.3701], ["Ge", 0.2399, 0.4957, 0.3702], ["Ge", 0.5032, 0.2548, 0.3705], ["Ge", 0.7465, 0.9986, 0.3679], ["Ge", 0.5022, 0.7553, 0.3697], ["Ge", 0.7509, 0.5028, 0.372], ["Ge", 0.125, 0.125, 0.3234], ["Ge", 0.375, 0.375, 0.3234], ["Ge", 0.125, 0.625, 0.3234], ["Ge", 0.375, 0.875, 0.3234], ["Ge", 0.625, 0.125, 0.3234], ["Ge", 0.875, 0.375, 0.3234], ["Ge", 0.625, 0.625, 0.3234], ["Ge", 0.875, 0.875, 0.3234], ["Ge", 0.0, 0.0, 0.2772], ["Ge", 0.25, 0.25, 0.2772], ["Ge", 0.0, 0.5, 0.2772], ["Ge", 0.25, 0.75, 0.2772], ["Ge", 0.5, 0.0, 0.2772], ["Ge", 0.75, 0.25, 0.2772], ["Ge", 0.5, 0.5, 0.2772], ["Ge", 0.75, 0.75, 0.2772], ["Ge", 0.125, 0.375, 0.231], ["Ge", 0.375, 0.125, 0.231], ["Ge", 0.125, 0.875, 0.231], ["Ge", 0.375, 0.625, 0.231], ["Ge", 0.625, 0.375, 0.231], ["Ge", 0.875, 0.125, 0.231], ["Ge", 0.625, 0.875, 0.231], ["Ge", 0.875, 0.625, 0.231], ["Ge", 0.0, 0.25, 0.1848], ["Ge", 0.25, 0.0, 0.1848], ["Ge", 0.0, 0.75, 0.1848], ["Ge", 0.25, 0.5, 0.1848], ["Ge", 0.5, 0.25, 0.1848], ["Ge", 0.75, 0.0, 0.1848], ["Ge", 0.5, 0.75, 0.1848], ["Ge", 0.75, 0.5, 0.1848], ["Ge", 0.125, 0.125, 0.1386], ["Ge", 0.375, 0.375, 0.1386], ["Ge", 0.125, 0.625, 0.1386], ["Ge", 0.375, 0.875, 0.1386], ["Ge", 0.625, 0.125, 0.1386], ["Ge", 0.875, 0.375, 0.1386], ["Ge", 0.625, 0.625, 0.1386], ["Ge", 0.875, 0.875, 0.1386], ["Ge", 0.0074, 0.9954, 0.0914], ["Ge", 0.2507, 0.2516, 0.0922], ["Ge", 0.0017, 0.4978, 0.0908], ["Ge", 0.2502, 0.7494, 0.0886], ["Ge", 0.5002, 0.9953, 0.0937], ["Ge", 0.7526, 0.2539, 0.0908], ["Ge", 0.5018, 0.497, 0.0901], ["Ge", 0.7536, 0.7452, 0.0924], ["Ge", 0.1388, 0.3813, 0.0429], ["Ge", 0.3729, 0.1178, 0.0497], ["Ge", 0.1121, 0.8591, 0.0404], ["Ge", 0.3764, 0.6182, 0.0415], ["Ge", 0.6227, 0.3686, 0.0417], ["Ge", 0.8928, 0.1354, 0.0477], ["Ge", 0.6208, 0.8662, 0.0484], ["Ge", 0.8853, 0.6306, 0.0446], ["Ge", 0.0295, 0.2481, 0.9949], ["Ge", 0.2326, 0.0113, 0.0034], ["Ge", 0.0525, 0.6739, 0.9918], ["Ge", 0.2906, 0.4657, 0.991], ["Ge", 0.5078, 0.2126, 0.9996], ["Ge", 0.7474, 0.0097, 0.0138], ["Ge", 0.5144, 0.7336, 0.9957], ["Ge", 0.7378, 0.5227, 0.0009], ["O", 0.8538, 0.8894, 0.8696], ["O", 0.8477, 0.6491, 0.7019], ["O", 0.5733, 0.8737, 0.7661], ["O", 0.4633, 0.7699, 0.9431], ["Tm", 0.5134, 0.7798, 0.635], ["Tm", 0.4671, 0.3265, 0.9125], ["Tm", 0.1911, 0.8499, 0.8479], ["Tm", 0.5259, 0.5251, 0.5721], ["O", 0.1795, 0.4601, 0.7267], ["O", 0.6002, 0.668, 0.6822], ["O", 0.8477, 0.1509, 0.6876], ["Tm", 0.6133, 0.1809, 0.8067], ["Tm", 0.4974, 0.7818, 0.5246], ["O", 0.3286, 0.7163, 0.6551], ["O", 0.7289, 0.4935, 0.8597], ["O", 0.6291, 0.152, 0.6114], ["Tm", 0.5005, 0.0327, 0.5845], ["Tm", 0.932, 0.8849, 0.928], ["O", 0.1424, 0.6163, 0.4773], ["O", 0.4338, 0.4039, 0.7643], ["O", 0.3758, 0.8103, 0.8591], ["O", 0.6947, 0.3495, 0.7877], ["O", 0.1993, 0.3986, 0.8235], ["O", 0.9319, 0.5591, 0.5202], ["O", 0.4855, 0.2913, 0.8443], ["Tm", 0.3096, 0.3173, 0.7262], ["O", 0.6368, 0.6389, 0.9795], ["O", 0.0691, 0.9417, 0.8062], ["O", 0.4485, 0.1133, 0.7868], ["O", 0.7639, 0.0663, 0.8132], ["Tm", 0.1375, 0.3941, 0.8885], ["O", 0.6319, 0.3897, 0.5956], ["O", 0.5619, 0.9537, 0.6606], ["O", 0.9207, 0.3761, 0.7557], ["O", 0.819, 0.8458, 0.7788], ["O", 0.1695, 0.6167, 0.5878], ["O", 0.361, 0.9328, 0.6089], ["O", 0.0024, 0.0556, 0.5138], ["O", 0.4031, 0.3574, 0.9819], ["Tm", 0.989, 0.2491, 0.645], ["O", 0.2949, 0.7605, 0.5125], ["O", 0.2979, 0.9598, 0.7127], ["Tm", 0.6869, 0.1075, 0.922], ["O", 0.6348, 0.4052, 0.6876], ["O", 0.6547, 0.1272, 0.9956], ["O", 0.6572, 0.1336, 0.7369], ["O", 0.3988, 0.5787, 0.8289], ["Tm", 0.5003, 0.5341, 0.7194], ["O", 0.3004, 0.035, 0.8635], ["O", 0.3894, 0.4286, 0.6719], ["O", 0.7858, 0.4892, 0.9483], ["O", 0.6481, 0.6421, 0.6006], ["O", 0.129, 0.1461, 0.6809], ["Tm", 0.7478, 0.0228, 0.6449], ["O", 0.1283, 0.1251, 0.981], ["O", 0.6571, 0.2856, 0.9095], ["O", 0.102, 0.8857, 0.6194], ["Tm", 0.4794, 0.7344, 0.8014], ["O", 0.3503, 0.4037, 0.4806], ["O", 0.4096, 0.1777, 0.6901], ["O", 0.869, 0.1271, 0.6021], ["O", 0.0971, 0.1696, 0.5877], ["O", 0.5045, 0.512, 0.9003], ["Tm", 0.7669, 0.3031, 0.7212], ["O", 0.189, 0.7583, 0.7826], ["Tm", 0.9955, 0.5188, 0.7155], ["O", 0.9681, 0.128, 0.7725], ["Tm", 0.2375, 0.5352, 0.6539], ["Tm", 0.6588, 0.609, 0.905], ["Tm", 0.5515, 0.459, 0.8207], ["O", 0.3708, 0.6635, 0.7445], ["Tm", 0.7544, 0.2609, 0.5748], ["O", 0.5899, 0.0089, 0.8754], ["O", 0.4836, 0.1544, 0.9462], ["O", 0.1288, 0.3935, 0.63], ["Tm", 0.2435, 0.296, 0.5804], ["Tm", 0.9971, 0.0035, 0.5823], ["O", 0.3805, 0.1822, 0.6034], ["Tm", 0.0065, 0.5115, 0.5845], ["Tm", 0.7707, 0.752, 0.5704], ["O", 0.0908, 0.1913, 0.855], ["O", 0.4846, 0.5761, 0.5062], ["O", 0.0754, 0.9575, 0.8956], ["Tm", 0.7055, 0.7582, 0.7311], ["O", 0.0478, 0.8743, 0.7172], ["O", 0.8674, 0.8709, 0.4872], ["O", 0.6142, 0.7336, 0.8557], ["Tm", 0.3205, 0.2031, 0.8278], ["Tm", 0.4306, 0.945, 0.9032], ["O", 0.468, 0.9729, 0.5135], ["O", 0.8561, 0.1534, 0.8982], ["Tm", 0.5118, 0.2919, 0.6449], ["Tm", 0.2657, 0.5522, 0.534], ["Tm", 0.2829, 0.0678, 0.6534], ["O", 0.1286, 0.415, 0.5373], ["O", 0.2906, 0.9787, 0.952], ["Tm", 0.8336, 0.3465, 0.9033], ["O", 0.8859, 0.6427, 0.6118], ["Tm", 0.9542, 0.7872, 0.661], ["Tm", 0.4928, 0.026, 0.728], ["O", 0.8226, 0.267, 0.5075], ["O", 0.7994, 0.8953, 0.6931], ["Tm", 0.1809, 0.1093, 0.9096], ["O", 0.9826, 0.5988, 0.7806], ["O", 0.1861, 0.6543, 0.862], ["O", 0.2137, 0.2133, 0.5118], ["O", 0.0127, 0.3166, 0.9434], ["Tm", 0.0183, 0.2534, 0.5302], ["O", 0.9747, 0.7159, 0.9452], ["O", 0.9205, 0.344, 0.5819], ["O", 0.3588, 0.4462, 0.5804], ["Tm", 0.7461, 0.5456, 0.653], ["Tm", 0.2373, 0.7784, 0.7141], ["Tm", 0.6996, 0.8917, 0.8336], ["O", 0.4216, 0.6913, 0.5772], ["Tm", 0.3541, 0.6374, 0.8931], ["Tm", 0.8194, 0.0305, 0.7463], ["O", 0.0994, 0.6562, 0.6808], ["Tm", 0.0557, 0.2919, 0.7957], ["O", 0.6246, 0.1399, 0.4884], ["O", 0.6817, 0.7302, 0.5059], ["Tm", 0.8454, 0.4835, 0.8066], ["Tm", 0.123, 0.045, 0.7429], ["Tm", 0.9967, 0.7871, 0.7756], ["O", 0.2112, 0.2006, 0.7692], ["O", 0.8838, 0.4085, 0.6699], ["Tm", 0.249, 0.7865, 0.5973], ["O", 0.957, 0.3933, 0.8507], ["O", 0.8549, 0.8899, 0.6056], ["O", 0.6126, 0.6072, 0.7728], ["O", 0.2813, 0.2729, 0.8975], ["O", 0.2511, 0.5061, 0.9369], ["O", 0.602, 0.8654, 0.5764], ["Tm", 0.9455, 0.0574, 0.8446], ["O", 0.7865, 0.9594, 0.9617], ["Tm", 0.2331, 0.5713, 0.7951]]}, "structure_after_r2scan": {"lattice_angstrom": [[11.361, 0.0, 0.0], [0.0, 11.361, 0.0], [0.0, 0.0, 30.734]], "sites_fractional": [["Ge", 0.9648, 0.9831, 0.4622], ["Ge", 0.2613, 0.2774, 0.462], ["Ge", 0.0035, 0.5407, 0.4686], ["Ge", 0.2338, 0.7403, 0.4582], ["Ge", 0.5174, 0.0353, 0.461], ["Ge", 0.7347, 0.2269, 0.4599], ["Ge", 0.4695, 0.4931, 0.4549], ["Ge", 0.7618, 0.7764, 0.4572], ["Ge", 0.1068, 0.3814, 0.4214], ["Ge", 0.3738, 0.1396, 0.4164], ["Ge", 0.1182, 0.8846, 0.4183], ["Ge", 0.3663, 0.6311, 0.409], ["Ge", 0.6255, 0.3781, 0.4185], ["Ge", 0.8664, 0.1193, 0.4124], ["Ge", 0.6202, 0.8875, 0.4148], ["Ge", 0.8754, 0.6346, 0.4151], ["Ge", 0.9985, 0.2504, 0.3706], ["Ge", 0.2516, 0.0036, 0.3715], ["Ge", 0.0029, 0.7546, 0.3691], ["Ge", 0.239, 0.4946, 0.3694], ["Ge", 0.5037, 0.254, 0.3693], ["Ge", 0.7464, 0.9978, 0.3663], ["Ge", 0.5019, 0.754, 0.3685], ["Ge", 0.7515, 0.5023, 0.3708], ["Ge", 0.125, 0.125, 0.3234], ["Ge", 0.375, 0.375, 0.3234], ["Ge", 0.125, 0.625, 0.3234], ["Ge", 0.375, 0.875, 0.3234], ["Ge", 0.625, 0.125, 0.3234], ["Ge", 0.875, 0.375, 0.3234], ["Ge", 0.625, 0.625, 0.3234], ["Ge", 0.875, 0.875, 0.3234], ["Ge", 0.0, 0.0, 0.2772], ["Ge", 0.25, 0.25, 0.2772], ["Ge", 0.0, 0.5, 0.2772], ["Ge", 0.25, 0.75, 0.2772], ["Ge", 0.5, 0.0, 0.2772], ["Ge", 0.75, 0.25, 0.2772], ["Ge", 0.5, 0.5, 0.2772], ["Ge", 0.75, 0.75, 0.2772], ["Ge", 0.125, 0.375, 0.231], ["Ge", 0.375, 0.125, 0.231], ["Ge", 0.125, 0.875, 0.231], ["Ge", 0.375, 0.625, 0.231], ["Ge", 0.625, 0.375, 0.231], ["Ge", 0.875, 0.125, 0.231], ["Ge", 0.625, 0.875, 0.231], ["Ge", 0.875, 0.625, 0.231], ["Ge", 0.0, 0.25, 0.1848], ["Ge", 0.25, 0.0, 0.1848], ["Ge", 0.0, 0.75, 0.1848], ["Ge", 0.25, 0.5, 0.1848], ["Ge", 0.5, 0.25, 0.1848], ["Ge", 0.75, 0.0, 0.1848], ["Ge", 0.5, 0.75, 0.1848], ["Ge", 0.75, 0.5, 0.1848], ["Ge", 0.125, 0.125, 0.1386], ["Ge", 0.375, 0.375, 0.1386], ["Ge", 0.125, 0.625, 0.1386], ["Ge", 0.375, 0.875, 0.1386], ["Ge", 0.625, 0.125, 0.1386], ["Ge", 0.875, 0.375, 0.1386], ["Ge", 0.625, 0.625, 0.1386], ["Ge", 0.875, 0.875, 0.1386], ["Ge", 0.0065, 0.9958, 0.0921], ["Ge", 0.2519, 0.2491, 0.0932], ["Ge", 0.0081, 0.4917, 0.092], ["Ge", 0.2575, 0.7436, 0.0911], ["Ge", 0.4995, 0.9938, 0.0945], ["Ge", 0.7565, 0.2502, 0.0908], ["Ge", 0.5051, 0.4955, 0.0914], ["Ge", 0.7536, 0.7458, 0.093], ["Ge", 0.1399, 0.3746, 0.0434], ["Ge", 0.3733, 0.1177, 0.0503], ["Ge", 0.1329, 0.8684, 0.045], ["Ge", 0.3812, 0.616, 0.0435], ["Ge", 0.6219, 0.3644, 0.0433], ["Ge", 0.8903, 0.1275, 0.0457], ["Ge", 0.617, 0.8633, 0.0492], ["Ge", 0.8738, 0.6086, 0.0479], ["Ge", 0.0296, 0.2426, 0.9954], ["Ge", 0.2379, 0.0161, 0.0011], ["Ge", 0.0104, 0.7253, 0.0051], ["Ge", 0.2941, 0.4652, 0.9945], ["Ge", 0.5065, 0.215, 0.0014], ["Ge", 0.7379, 0.0059, 0.0146], ["Ge", 0.5154, 0.7299, 0.9963], ["Ge", 0.7318, 0.5125, 0.9996], ["O", 0.8571, 0.879, 0.87], ["O", 0.8508, 0.6517, 0.6992], ["O", 0.5768, 0.876, 0.7681], ["O", 0.4639, 0.7654, 0.9442], ["Tm", 0.5162, 0.7797, 0.6336], ["Tm", 0.4675, 0.3262, 0.9121], ["Tm", 0.1674, 0.81, 0.8484], ["Tm", 0.5302, 0.5237, 0.57], ["O", 0.1813, 0.4547, 0.7233], ["O", 0.603, 0.6616, 0.6802], ["O", 0.8479, 0.1497, 0.6848], ["Tm", 0.6164, 0.1812, 0.8074], ["Tm", 0.5021, 0.7795, 0.5224], ["O", 0.3304, 0.7138, 0.653], ["O", 0.7257, 0.4992, 0.8596], ["O", 0.6281, 0.1463, 0.6081], ["Tm", 0.5, 0.0353, 0.5768], ["Tm", 0.9247, 0.9308, 0.9271], ["O", 0.1451, 0.6152, 0.4751], ["O", 0.4137, 0.4127, 0.7648], ["O", 0.3524, 0.8081, 0.8593], ["O", 0.6913, 0.3519, 0.7862], ["O", 0.1985, 0.3915, 0.8212], ["O", 0.9342, 0.5598, 0.5181], ["O", 0.4911, 0.2978, 0.8445], ["Tm", 0.3084, 0.3076, 0.7225], ["O", 0.6393, 0.6357, 0.9814], ["O", 0.0708, 0.9221, 0.8032], ["O", 0.4502, 0.1266, 0.7838], ["O", 0.7706, 0.0662, 0.814], ["Tm", 0.1413, 0.4291, 0.885], ["O", 0.6367, 0.3886, 0.5952], ["O", 0.5751, 0.9388, 0.6664], ["O", 0.9192, 0.3694, 0.7551], ["O", 0.8187, 0.8459, 0.7773], ["O", 0.1736, 0.6138, 0.5856], ["O", 0.374, 0.9276, 0.6068], ["O", 0.0049, 0.0554, 0.5101], ["O", 0.4049, 0.3583, 0.984], ["Tm", 0.9909, 0.2443, 0.6432], ["O", 0.2976, 0.7588, 0.5102], ["O", 0.3032, 0.9557, 0.7116], ["Tm", 0.6803, 0.1016, 0.9237], ["O", 0.6351, 0.4024, 0.6859], ["O", 0.6548, 0.1329, 0.9988], ["O", 0.6609, 0.1342, 0.7377], ["O", 0.4031, 0.5804, 0.8301], ["Tm", 0.505, 0.5298, 0.718], ["O", 0.3192, 0.0639, 0.8657], ["O", 0.3924, 0.4234, 0.6703], ["O", 0.7893, 0.4853, 0.9483], ["O", 0.6515, 0.6433, 0.5982], ["O", 0.1366, 0.145, 0.6791], ["Tm", 0.7505, 0.0168, 0.6427], ["O", 0.1268, 0.1208, 0.98], ["O", 0.6669, 0.2786, 0.9075], ["O", 0.1101, 0.8888, 0.6164], ["Tm", 0.4756, 0.7368, 0.8003], ["O", 0.3544, 0.4013, 0.4784], ["O", 0.4144, 0.1716, 0.6869], ["O", 0.8706, 0.1235, 0.5992], ["O", 0.0972, 0.1679, 0.5848], ["O", 0.5078, 0.5127, 0.9037], ["Tm", 0.7665, 0.3004, 0.7197], ["O", 0.1817, 0.7289, 0.782], ["Tm", 0.9943, 0.5135, 0.7141], ["O", 0.9745, 0.1176, 0.7702], ["Tm", 0.24, 0.5314, 0.6522], ["Tm", 0.6607, 0.6156, 0.9049], ["Tm", 0.5553, 0.4643, 0.821], ["O", 0.3768, 0.6612, 0.7427], ["Tm", 0.7564, 0.2578, 0.573], ["O", 0.5893, 0.01, 0.874], ["O", 0.4855, 0.1589, 0.948], ["O", 0.1311, 0.3905, 0.627], ["Tm", 0.2453, 0.2926, 0.5783], ["Tm", 0.0003, 0.0014, 0.5788], ["O", 0.3811, 0.1776, 0.6011], ["Tm", 0.0103, 0.5082, 0.5833], ["Tm", 0.776, 0.75, 0.5676], ["O", 0.0832, 0.1805, 0.8519], ["O", 0.49, 0.5737, 0.5035], ["O", 0.0854, 0.9537, 0.8923], ["Tm", 0.7043, 0.7625, 0.7279], ["O", 0.0599, 0.8705, 0.7132], ["O", 0.8694, 0.8701, 0.4842], ["O", 0.6001, 0.7395, 0.8576], ["Tm", 0.3245, 0.2195, 0.8254], ["Tm", 0.4257, 0.9452, 0.8988], ["O", 0.4642, 0.9686, 0.5086], ["O", 0.8682, 0.1191, 0.9085], ["Tm", 0.5139, 0.2886, 0.6426], ["Tm", 0.2693, 0.5497, 0.5317], ["Tm", 0.2873, 0.0599, 0.651], ["O", 0.1311, 0.4136, 0.5342], ["O", 0.2951, 0.9803, 0.9511], ["Tm", 0.843, 0.336, 0.905], ["O", 0.8892, 0.6402, 0.6091], ["Tm", 0.9591, 0.7852, 0.6583], ["Tm", 0.4959, 0.0257, 0.7277], ["O", 0.8217, 0.2642, 0.505], ["O", 0.8129, 0.8941, 0.6915], ["Tm", 0.1817, 0.1184, 0.9057], ["O", 0.9676, 0.5935, 0.7779], ["O", 0.1825, 0.6182, 0.8677], ["O", 0.2184, 0.2102, 0.51], ["O", 0.0094, 0.3169, 0.9461], ["Tm", 0.0193, 0.253, 0.5276], ["O", 0.979, 0.7555, 0.9531], ["O", 0.923, 0.341, 0.5791], ["O", 0.3634, 0.4416, 0.5775], ["Tm", 0.7485, 0.5447, 0.6508], ["Tm", 0.2399, 0.7723, 0.7128], ["Tm", 0.7021, 0.8905, 0.8328], ["O", 0.4249, 0.6882, 0.5744], ["Tm", 0.3613, 0.6354, 0.8951], ["Tm", 0.8212, 0.0301, 0.7445], ["O", 0.1016, 0.6515, 0.6795], ["Tm", 0.0548, 0.2856, 0.7949], ["O", 0.6228, 0.1361, 0.4854], ["O", 0.685, 0.7272, 0.5032], ["Tm", 0.8421, 0.4786, 0.8062], ["Tm", 0.1306, 0.0395, 0.7409], ["Tm", 0.9921, 0.7769, 0.7679], ["O", 0.2108, 0.1985, 0.7674], ["O", 0.8855, 0.4066, 0.668], ["Tm", 0.254, 0.7845, 0.5943], ["O", 0.9579, 0.394, 0.8524], ["O", 0.8607, 0.8862, 0.6033], ["O", 0.6102, 0.6102, 0.7721], ["O", 0.277, 0.2942, 0.8974], ["O", 0.2511, 0.5226, 0.9442], ["O", 0.6044, 0.8674, 0.5736], ["Tm", 0.957, 0.0415, 0.8389], ["O", 0.7591, 0.9437, 0.963], ["Tm", 0.2553, 0.5477, 0.7871]]}, "definitions": "The barrier for holes is the channel's valence edge less the insulator's, and that for electrons is the insulator's conduction edge less the channel's. By our own rule, the glass's valence edge passes over one filled level for every 20 anions, which in oxides usually puts it 0.2 to 0.7 eV under the highest, and with nitrogen can put it further. Its conduction edge passes over up to as many empty levels that are spread over fewer than ten atoms.", "run_times": ["r²SCAN and HSE06 on the channel's crystal in our DFT code (8 atoms): 44 s on 16 vCPUs (Intel Xeon).", "melt, quench and vibrations of the glass with PET-MAD, 6 runs (100 atoms): 1,040 to 2,305 s each on 4 vCPUs (AMD EPYC, Intel Xeon).", "r²SCAN relaxation of the glass in our DFT code, 6 runs (100 atoms): 101 to 878 s each on 16 vCPUs (AMD EPYC, Intel Xeon).", "levels of the glass in our DFT code, once with HSE06 and twice with dielectric-dependent PBE0, 6 runs (100 atoms): 205 to 472 s each on 16 vCPUs (AMD EPYC, Intel Xeon).", "melt and quench of the insulator on the channel with PET-MAD, 10 runs (224 atoms): 581 to 1,206 s each on 16 vCPUs (Intel Xeon).", "r²SCAN relaxation of the stack in our DFT code, 10 runs (224 atoms): 306 to 736 s each on 16 vCPUs (AMD EPYC, Intel Xeon)."]}